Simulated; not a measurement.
{"formula": "Ba3Ir(CN)3", "space_group": "P6_3/m", "property": "surface energy and band edges", "of": {"face": "(1 1 -2 0)", "termination": "N (out of BaN), with Ba at 0.52 Å, N at 1.13 Å, C at 1.21 Å, Ba (out of BaN) at 1.60 Å and BaCN at 1.96 Å beneath it as cut"}, "method": {"name": "r²SCAN on a slab, with HSE06 for the band edges that are marked so", "program": "dft", "known_error": "In our tests on ten faces, ionisation energies were on average 0.4 eV off in HSE06 and 0.8 in r²SCAN, and up to 1.1 and 1.7 too low (MgO), and seven faces' affinities 0.3 and 0.4 eV off on average, and up to 0.9 and 1.2; the surface energy is untested."}, "notes": ["The cut isn't flat, but goes round some atoms.", "The cut breaks 8.6 Ba–C (3.01 to 3.18 Å) and 8.6 Ba–N (2.75 to 3.20 Å) bonds per nm², for the two new faces together.", "The slab is bare and stoichiometric. A learned potential (PET-OMat) chose its cut and starting positions, from which r²SCAN relaxed it, with its middle held. A reconstruction may have been missed.", "The values leave out spin–orbit coupling."], "values": {"surface_energy_J_per_m2": 0.53, "ionisation_energy_eV": 2.05, "electron_affinity_eV": 1.36, "ionisation_energy_hse06_eV": 2.24, "electron_affinity_hse06_eV": 1.1, "gap_at_face_eV": 0.69, "tensile_surface_stress_averaged_over_directions_N_per_m": 0.6, "outer_atoms_move_out_from_slab_middle_A": {"N": -0.01}}, "structure": {"cell": {"a": 9.267, "c": 5.793}, "sites": [["Ba", "6h", 0.3757, 0.0715, 0.25], ["Ir", "2c", "1/3", "2/3", 0.25], ["C", "6h", 0.1477, 0.6994, 0.25], ["N", "6h", 0.0303, 0.7262, 0.25]], "relaxed_in": "r²SCAN", "starting_structure": "a calculated one from the Materials Project", "slab": {"atoms": 100, "thickness_A": 23.2, "surface_cell": {"a": 5.79, "b": 16.05, "gamma": 90.0}}}, "ground_state": {"method": "r²SCAN", "program": "dft", "energy_above_hull_meV_per_atom": 0, "magnetic_order": "none"}, "notes_on_the_results": {"notes": ["The band edges in HSE06 rest on its gap for the crystal, of 1.14 eV. In our tests on eight semiconductors of Ru or Ir, HSE06's gaps were 0.3 eV wider than measured on average, and r²SCAN's were the nearer in six.", "The remaining notes are on the crystal's structure and ground state.", "At its size, the gap in r²SCAN is typically 20 to 40% too narrow, by our tests, and can be under half the real one."]}, "run_times": {"this_property": ["The learned potential PET-OMat, first guess at the structure, which DFT may not use (20 atoms): 8 s on 4 vCPUs (Intel Xeon).", "The learned potential PET-OMat, screening and relaxations of candidate slabs, 3 runs (at most 128 atoms): from 93 s (1 face) to 15 min (14 faces) on 16 vCPUs (AMD EPYC), summing to 19 min.", "r²SCAN relaxation in a fixed cell, 6 runs (cell with vacuum): from 19 s (60 atoms, 9 k-points, 5 steps) to 1.7 min (100 atoms, 8 k-points, 5 steps) on 16 vCPUs, summing to 5.3 min.", "r²SCAN single point, 7 runs (cell with vacuum): from 11 s (40 atoms, 16 k-points) to 78 s (100 atoms, 10 k-points) on 16 vCPUs (Intel Xeon), summing to 4.1 min.", "r²SCAN single point, 5 runs: from 16 s (20 atoms, 96 k-points) to 56 s (20 atoms, 100 k-points) on 4 vCPUs (Intel Xeon), summing to 3.0 min.", "r²SCAN single point with band energies, 3 runs (cell with vacuum): from 27 s (60 atoms, 16 k-points, bands at 6 k-points) to 3.6 min (100 atoms, 10 k-points, bands at 18 k-points) on 16 vCPUs (Intel Xeon), summing to 5.4 min.", "r²SCAN single point with band energies, 2 runs (20 atoms, bands at 1 k-point): 21 s (45 k-points) and 25 s (80 k-points) on 4 vCPUs (Intel Xeon).", "HSE06 single point with band energies (20 atoms, 45 k-points, bands at 2 k-points): 28 s on 16 vCPUs (AMD EPYC).", "HSE06 single point (20 atoms, 45 k-points): 98 s on 16 vCPUs (AMD EPYC).", "HSE06 single point, 3 runs (cell with vacuum): from 27 s (40 atoms, 4 k-points) to 87 s (60 atoms, 3 k-points) on 16 vCPUs (Intel Xeon), summing to 3.2 min.", "Together these used 11 vCPU-hours.", "These runs were for 3 cuts of its faces together."]}}